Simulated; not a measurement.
{"formula": "ZrTa2Si", "space_group": "Cmcm", "property": "plasma frequency and Fermi velocity", "method": {"name": "r²SCAN", "program": "The DFT code and BoltzTraP2 26.3.1", "known_error": "In our tests on 28 metals, its plasma frequencies missed the measured ones by 13% in the median and were mostly too high, most of all in the magnets Fe and FeSn, at 1.7 and 2.6 times the measured."}, "notes": ["BoltzTraP2 interpolated the bands from 1680 irreducible k-points. The sums over the Fermi surface are at 300 K, without spin–orbit coupling. The plasma frequency is Drude's, unscreened. All electrons are taken to have one mean free path λ, which isn't calculated. Correlations that make electrons heavier are left out."], "values": {"plasma_frequency_eV": 3.15, "rms_fermi_velocity_1e5_m_per_s": 3.49, "resistivity_times_mean_free_path_1e-16_ohm_m2": 19.2, "lowest_plasma_frequency_eV": 2.79, "highest_plasma_frequency_eV": 3.44, "resistivity_times_mean_free_path_along_best_axis_1e-16_ohm_m2": 16.8, "resistivity_times_mean_free_path_along_worst_axis_1e-16_ohm_m2": 24.1}, "structure": {"cell": {"a": 3.611, "b": 10.013, "c": 8.03}, "sites": [["Zr", "4c", 0, 0.0501, 0.25], ["Ta", "8f", 0, 0.3566, 0.0483], ["Si", "4c", 0, 0.7627, 0.25]], "relaxed_in": "r²SCAN", "starting_structure": "a calculated one from the Alexandria database"}, "ground_state": {"method": "r²SCAN", "program": "dft", "energy_above_hull_meV_per_atom": 74, "magnetic_order": "none"}, "notes_on_the_results": {"notes": ["The plasma frequency is 3.44 eV along c, 3.18 along a and 2.79 along b, with a root mean square of 3.15. On their own k-mesh, these sums have 0.57 states per eV and atom at the Fermi level.", "The resistivity times λ is 16.8 × 10⁻¹⁶ Ω m² along c, 18.1 along a and 24.1 along b, with a harmonic mean of 19.2."]}, "run_times": {"this_property": ["r²SCAN single point with band energies (8 atoms, 288 k-points, bands at 120 k-points): 19 s on 4 vCPUs (AMD EPYC).", "r²SCAN single point with band energies, 6 runs (8 atoms, 288 k-points): from 10 s (bands at 248 k-points) to 32 s (bands at 1,680 k-points) on 16 vCPUs (AMD EPYC), summing to 85 s.", "BoltzTraP2, band interpolation and Boltzmann transport, 4 runs (8 atoms, 6 bands): from 3 s (120 irreducible k-points) to 19 s (1,680 irreducible k-points) on 4 vCPUs (AMD EPYC), summing to 32 s.", "Together these used 26 vCPU-minutes."]}}